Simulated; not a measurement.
{"material": "Fm-3m VN(100) on Fd-3m LaMg₂(100)", "family": "joints between two conductors", "design": {"substrate": "LaMg2", "film": "VN", "fit": 1}, "method": "One abrupt interface between two stoichiometric slabs in vacuum, at 0 K, with the film strained to the substrate. Indices are on the axes of each space group's standard setting. Each crystal was relaxed beforehand in r²SCAN+rVV10 in VASP. The learned potential PET-MAD ranked its faces and endings, and with D3 chose the arrangement, and but for magnetic metals and some other magnets set the film's thinning and inner displacements and each slab's far face, which DFT holds as they are. r²SCAN+rVV10 in our DFT code (PAW, 480 eV, dipole correction) relaxed up to 6 Å on each side of the interface, and the same atoms of each slab alone, for up to three pairs of endings. The values are those of the pair with the highest work of separation less the cost of its two cuts, which is the potential's less what the bare slabs gain in DFT.", "check_against_measurements": {"summary": "The works were compared with published values for 30 pairs. The 6 pairs of solid elements, whose values rest on estimated surface energies, were 0.27 J/m² off (root mean square), but the 24 of a metal on a carbide, nitride or boride, mostly measured as liquid drops and then raised by 28% (the median by which the solid metals' calculated surface energies exceed their liquids' measured surface tensions), were 1.3 J/m² too high on average, and their differences hardly beat predicting none (1.15 against 1.26 J/m²). The work functions of 41 faces, nearly all of elements, were 0.31 eV off, and 0.11 eV too low on average. Works between other compounds, and the distance, are unchecked. About a fifth of the library was added after this comparison: most of its magnets, ordered alloys and semimetals, every crystal of over 24 atoms, and those with Pr, Nd or a noble gas.", "properties": {"work of separation": {"bar": "missed, with an error in a change of 1.18 J/m², against a bar of 0.45 and 1.44 for predicting no change", "least_change_taken_as_resolved": "1.45 J/m²"}, "contact potential": {"bar": "missed, with an error in a change of 0.41 eV, against a bar of 0.30 and 0.82 for predicting no change", "least_change_taken_as_resolved": "0.45 eV"}}}, "warnings": ["VN is taken to have no magnetic order, and so has no spin here, whether or not r²SCAN would give it a moment.", "Nothing tests how far the two crystals would react in time, or whether this interface could be grown. Other faces, endings or oxygen contents can give very different values."], "caution": "Some of these results are doubtful; see the notes after them.", "substrate": {"formula": "LaMg2", "space_group": "Fd-3m", "lattice_lengths_A": [8.759, 8.759, 8.759], "face": "(100)", "cells_in_the_ending": 1, "outer_planes_before_relaxing": "Mg₂, La at 1.1 Å, Mg₂ at 2.2 Å", "on_the_relaxed_bare_face": "each element's outermost atom lies at a depth of 0.0 Å for Mg and 1.0 Å for La", "bare_work_function_eV": 3.53}, "film": {"formula": "VN", "space_group": "Fm-3m", "lattice_lengths_A": [4.099, 4.099, 4.099], "face": "(100)", "cells_in_the_ending": 1, "outer_planes_before_relaxing": "VN, VN at 2.0 Å", "on_the_relaxed_bare_face": "each element's outermost atom lies at a depth of 0.0 Å for N and 0.3 Å for V", "note": "The lattice lengths are the unstrained crystal's, and the bare levels the strained film's.", "bare_work_function_eV": 3.73}, "fit": "9 cells of VN(100) on 2 of LaMg₂(100), with [01-1] along [001], in 76.7 Å² and 144 atoms; the film is strained by +0.7% and +0.7% in the plane and −0.2% along its normal", "values": {"work_of_separation_J_per_m2": 1.67, "shortest_distance_across_A": 2.07, "contact_potential_eV": 0.2}, "standard_errors": {}, "definitions": {"work_of_separation_J_per_m2": "The energy to part the interface into two relaxed slabs, with the film still strained.", "shortest_distance_across_A": "The shortest distance between an atom of the substrate and one of the film.", "contact_potential_eV": "The film's work function less the substrate's, on the bare faces that join."}, "search": ["the learned potential PET-MAD, with D3's dispersion, relaxed 30 placings of 3 pairs of endings, and has a work of separation of 1.75 J/m² for this one", "LaMg₂ ends, before relaxing and in one cell of its face, in Mg₂, La at 1.1 Å, Mg₂ at 2.2 Å", "VN ends, before relaxing and in one cell of its face, in VN, VN at 2.0 Å"], "other_endings": ["in the same DFT with LaMg₂ ending in La, Mg₂ at 1.1 Å, La at 2.2 Å, which ranks 0.08 J/m² behind: contact potential +0.78 eV and work of separation 1.58 J/m², with a bare work function of 2.95 eV for LaMg₂ and N–Mg nearest across (its joined cell's furthest atom, of La, moved 1.11 Å)", "in the same DFT with LaMg₂ ending in Mg, La at 1.1 Å, Mg₂ at 2.2 Å (the cut goes through a plane of Mg₂, and leaves it partly filled, with Mg), which ranks 0.14 J/m² behind: contact potential +0.41 eV and work of separation 1.59 J/m², with a bare work function of 3.32 eV for LaMg₂ and N–Mg nearest across (its joined cell's furthest atom, of Mg, moved 1.91 Å; less sure, for a rearranged joined cell and a rearranged bare slab)"], "bonding": "shortest distance across 2.07 Å (N–Mg, the film's atom first); contacts within 1.17 times their covalent radii and 0.7 Å of both atoms' shortest: N–Mg 5.2 per nm² at 2.07–2.15 Å, N–La 3.9 per nm² at 2.50–3.13 Å, V–Mg 1.3 per nm² at 2.77 Å, V–La 3.9 per nm² at 3.12–3.26 Å", "structure": {"cell_A": [[6.193, 6.193, 0.0], [-6.193, 6.193, 0.0], [0.0, 0.0, 38.4]], "symbols": "La Mg Mg La Mg Mg La Mg Mg La Mg Mg La Mg Mg La Mg Mg La Mg Mg La Mg Mg La Mg Mg La Mg Mg La Mg Mg La Mg Mg V N V N V N V N V N V N V N V N V N V N V N V N V N V N V N V N V N V N V N V N V N V N V N V N V N V N V N V N V N V N V N V N V N V N V N V N V N V N V N V N V N V N V N V N V N V N V N V N V N V N V N V N V N V N", "substrate_atoms": 36, "positions_from_the_learned_potential_A": [[-3.09, 9.28, 7.31], [-1.54, 6.19, 8.08], [-4.66, 6.19, 8.08], [-0.0, 3.09, 9.13], [-3.09, 7.74, 10.28], [3.1, 4.64, 10.28], [6.19, 6.2, 11.36], [1.55, 3.1, 12.43], [-1.55, 9.29, 12.43], [-3.1, 6.19, 13.52], [0.06, 4.68, 14.62], [0.08, 1.6, 14.62], [3.08, 3.1, 15.79], [-1.48, 5.96, 16.83], [-4.64, 6.05, 16.77], [0.62, 3.28, 18.04], [-3.01, 7.48, 18.69], [3.36, 4.88, 18.73], [3.1, 9.28, 7.31], [4.66, 6.19, 8.08], [1.53, 6.19, 8.08], [-0.0, 9.28, 9.13], [3.1, 7.74, 10.28], [-3.09, 4.64, 10.28], [-0.0, 6.2, 11.36], [1.55, 9.29, 12.43], [-1.55, 3.1, 12.43], [3.1, 6.19, 13.52], [-0.0, 10.83, 14.61], [-0.02, 7.75, 14.67], [-3.09, 3.18, 15.42], [4.53, 6.33, 16.43], [1.61, 6.44, 16.9], [-0.15, 9.26, 18.23], [5.63, 6.73, 18.9], [3.39, 8.97, 18.6], [1.21, 7.04, 30.85], [1.22, 9.11, 31.09], [-0.84, 7.04, 29.05], [1.22, 7.04, 28.95], [1.21, 7.04, 26.92], [-0.85, 7.04, 26.92], [-0.95, 6.98, 24.99], [1.15, 7.06, 24.84], [1.18, 7.09, 22.72], [-0.89, 7.06, 22.83], [-0.77, 6.98, 20.91], [1.19, 7.14, 20.61], [3.28, 9.11, 30.85], [-2.91, 4.98, 31.09], [1.22, 9.1, 29.05], [-2.9, 2.91, 28.95], [3.28, 9.11, 26.92], [1.21, 9.11, 26.92], [1.37, 9.03, 25.0], [-2.85, 3.0, 24.86], [-2.82, 3.01, 22.75], [1.27, 9.14, 22.92], [1.33, 9.16, 20.98], [-2.88, 2.93, 20.71], [-0.85, 4.98, 30.85], [-0.85, 7.04, 31.09], [-2.91, 4.97, 29.05], [-0.84, 4.98, 28.95], [-0.85, 4.98, 26.92], [-2.91, 4.98, 26.92], [-2.82, 5.17, 24.99], [-0.87, 4.94, 24.83], [-0.91, 4.93, 22.71], [-2.95, 5.06, 22.87], [-2.94, 5.02, 20.94], [-0.87, 5.03, 20.61], [3.28, 4.98, 30.85], [3.28, 7.04, 31.09], [1.22, 4.97, 29.05], [3.29, 4.98, 28.95], [3.28, 4.98, 26.92], [1.21, 4.98, 26.92], [1.09, 5.08, 24.99], [3.2, 5.06, 24.87], [3.17, 4.97, 22.76], [1.16, 5.0, 22.86], [1.16, 5.16, 20.92], [3.26, 5.02, 20.78], [5.34, 7.04, 30.85], [-0.85, 2.91, 31.09], [3.29, 7.04, 29.05], [-0.84, 0.85, 28.95], [5.34, 7.04, 26.92], [3.28, 7.04, 26.92], [3.17, 7.18, 24.98], [5.26, 6.99, 24.9], [5.42, 6.94, 22.79], [3.28, 7.08, 22.88], [3.11, 7.03, 20.98], [5.33, 7.0, 20.89], [1.21, 2.91, 30.85], [1.22, 4.98, 31.09], [-0.84, 2.91, 29.05], [1.22, 2.91, 28.95], [1.21, 2.91, 26.92], [-0.85, 2.91, 26.92], [-0.75, 2.81, 24.99], [1.26, 2.99, 24.86], [1.28, 2.92, 22.73], [-0.8, 2.87, 22.88], [-0.89, 3.11, 20.93], [1.13, 2.99, 20.67], [-0.85, 9.11, 30.85], [-0.85, 11.17, 31.09], [-2.91, 9.1, 29.05], [-0.84, 9.1, 28.95], [-0.85, 9.11, 26.92], [-2.91, 9.11, 26.92], [-2.8, 9.26, 24.99], [-0.79, 9.06, 24.86], [-0.74, 9.14, 22.72], [-2.85, 9.15, 22.87], [-3.11, 9.18, 20.9], [-0.79, 9.12, 20.68], [1.21, 11.17, 30.85], [-4.97, 7.04, 31.09], [-0.84, 11.17, 29.05], [-4.97, 4.98, 28.95], [1.21, 11.17, 26.92], [-0.85, 11.17, 26.92], [-1.0, 11.04, 25.0], [-4.99, 5.0, 24.92], [1.15, 11.19, 22.82], [-0.91, 11.15, 22.94], [-0.68, 11.09, 21.0], [-4.95, 5.0, 20.68], [-2.91, 7.04, 30.85], [-2.91, 9.11, 31.09], [-4.97, 7.04, 29.05], [-2.9, 7.04, 28.95], [-2.91, 7.04, 26.92], [-4.98, 7.04, 26.92], [-5.14, 7.2, 24.99], [-2.97, 7.14, 24.87], [-3.01, 7.17, 22.72], [-4.99, 7.07, 22.92], [-4.91, 7.05, 20.95], [-2.89, 7.11, 20.72]], "relaxed_positions_A": [[-3.09, 9.28, 7.31], [-1.54, 6.19, 8.08], [-4.66, 6.19, 8.08], [-0.0, 3.09, 9.13], [-3.09, 7.74, 10.28], [3.1, 4.64, 10.28], [6.19, 6.2, 11.36], [1.55, 3.1, 12.43], [-1.55, 9.29, 12.43], [-3.1, 6.19, 13.52], [0.05, 4.65, 14.72], [0.07, 1.6, 14.66], [3.14, 3.1, 15.87], [-1.52, 5.99, 16.88], [-4.66, 6.07, 16.82], [0.56, 3.29, 18.51], [-3.07, 7.35, 18.94], [3.3, 4.91, 18.92], [3.1, 9.28, 7.31], [4.66, 6.19, 8.08], [1.53, 6.19, 8.08], [-0.0, 9.28, 9.13], [3.1, 7.74, 10.28], [-3.09, 4.64, 10.28], [-0.0, 6.2, 11.36], [1.55, 9.29, 12.43], [-1.55, 3.1, 12.43], [3.1, 6.19, 13.52], [-0.03, 10.81, 14.67], [-0.03, 7.75, 14.71], [-3.11, 3.13, 15.48], [4.54, 6.34, 16.6], [1.56, 6.39, 16.94], [-0.22, 9.19, 18.5], [5.71, 6.59, 19.13], [3.3, 8.73, 18.82], [1.2, 6.95, 31.1], [1.21, 9.02, 31.34], [-0.85, 6.95, 29.3], [1.21, 6.95, 29.2], [1.2, 6.95, 27.17], [-0.86, 6.95, 27.17], [-0.99, 6.8, 25.23], [1.1, 6.89, 25.12], [1.19, 6.98, 23.03], [-0.86, 6.94, 23.08], [-0.81, 6.79, 21.15], [1.14, 7.04, 20.91], [3.27, 9.02, 31.1], [-2.92, 4.89, 31.34], [1.21, 9.01, 29.3], [-2.92, 2.82, 29.2], [3.27, 9.02, 27.17], [1.2, 9.02, 27.17], [1.34, 8.87, 25.22], [-2.84, 2.89, 25.15], [-2.93, 2.78, 23.11], [1.19, 9.02, 23.15], [1.31, 9.1, 21.21], [-2.92, 2.79, 20.95], [-0.86, 4.89, 31.1], [-0.86, 6.95, 31.34], [-2.92, 4.89, 29.3], [-0.85, 4.89, 29.2], [-0.86, 4.89, 27.17], [-2.93, 4.89, 27.17], [-2.78, 5.03, 25.18], [-0.83, 4.79, 25.11], [-0.85, 4.85, 23.0], [-2.93, 4.86, 23.13], [-2.9, 4.89, 21.21], [-0.84, 4.82, 20.85], [3.27, 4.89, 31.1], [3.27, 6.95, 31.34], [1.21, 4.89, 29.3], [3.28, 4.89, 29.2], [3.27, 4.89, 27.17], [1.2, 4.89, 27.17], [1.15, 4.88, 25.2], [3.2, 4.97, 25.15], [3.28, 4.87, 23.09], [1.21, 4.88, 23.09], [1.17, 5.06, 21.17], [3.26, 4.93, 21.02], [5.33, 6.95, 31.1], [-0.86, 2.82, 31.34], [3.27, 6.95, 29.3], [-0.85, 0.76, 29.2], [5.33, 6.95, 27.17], [3.27, 6.95, 27.17], [3.09, 7.1, 25.2], [5.23, 6.86, 25.18], [5.42, 6.99, 23.17], [3.28, 6.94, 23.16], [3.09, 6.89, 21.24], [5.36, 6.93, 21.15], [1.2, 2.82, 31.1], [1.21, 4.89, 31.34], [-0.85, 2.82, 29.3], [1.21, 2.82, 29.2], [1.2, 2.82, 27.17], [-0.86, 2.82, 27.17], [-0.7, 2.66, 25.21], [1.29, 2.87, 25.12], [1.23, 2.82, 22.99], [-0.84, 2.83, 23.14], [-0.97, 2.86, 21.2], [1.18, 2.83, 20.96], [-0.86, 9.02, 31.1], [-0.86, 11.08, 31.34], [-2.92, 9.01, 29.3], [-0.85, 9.02, 29.2], [-0.86, 9.02, 27.17], [-2.93, 9.02, 27.17], [-2.78, 9.16, 25.22], [-0.79, 8.92, 25.13], [-0.89, 9.03, 23.02], [-2.92, 8.99, 23.13], [-2.89, 9.16, 21.19], [-0.83, 8.99, 20.92], [1.2, 11.08, 31.1], [-4.99, 6.95, 31.34], [-0.85, 11.08, 29.3], [-4.98, 4.89, 29.2], [1.2, 11.08, 27.17], [-0.86, 11.08, 27.17], [-1.01, 10.91, 25.2], [-4.98, 4.88, 25.2], [1.16, 11.08, 23.12], [-0.86, 11.09, 23.2], [-0.87, 11.01, 21.27], [-4.98, 4.86, 20.97], [-2.93, 6.95, 31.1], [-2.92, 9.02, 31.34], [-4.98, 6.95, 29.3], [-2.92, 6.95, 29.2], [-2.93, 6.95, 27.17], [-4.99, 6.95, 27.17], [-5.14, 7.09, 25.19], [-3.0, 7.03, 25.15], [-2.92, 6.9, 23.07], [-4.96, 6.96, 23.16], [-4.88, 6.8, 21.22], [-2.89, 6.96, 20.97]], "largest_force_eV_per_A": 0.083}, "notes_on_the_results": {"warnings": ["The joined cell has rearranged, moving an atom of Mg in LaMg₂ by 2.9 Å, and another search could end elsewhere."]}, "run_times": ["structure search with the learned potential PET-MAD and D3 (144 atoms): 264 s on 16 vCPUs (AMD EPYC).", "r²SCAN+rVV10 relaxation of a slab in our DFT code, 9 runs (36 to 144 atoms): 25 to 1,094 s each on 16 vCPUs (AMD EPYC, Intel Xeon).", "r²SCAN+rVV10 single point of a slab in our DFT code, 7 runs (36 to 144 atoms): 25 to 407 s each on 16 vCPUs (AMD EPYC, Intel Xeon)."]}